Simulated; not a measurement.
{"formula": "SrMg2Sb2", "space_group": "P-3m1", "property": "point defect", "of": {"defect": "interstitial H"}, "method": {"name": "HSE06 supercell at one k-point, with the atoms held where r²SCAN+rVV10 left them after a search in PBEsol, and corrected for its size", "program": "VASP 6.6.1, with our DFT code for the band gap and the permittivities, and pydefect 0.10.1 for the correction", "known_error": "Hydrogen's levels were 0.09 eV from measured ones on average in eight semiconductors."}, "notes": ["Charges from +1 to −1 were calculated, in a supercell of 50 atoms whose images lie 11.3 Å apart. There, at one mean-value k-point, away from Γ, VASP relaxed ten defect structures with PBEsol, and then, with r²SCAN+rVV10, the best at each charge that the defect held. A relaxation stops, often at its first step in the second functional, once it is predicted to gain under 4 meV more in the first or 8 meV in the second, and that gain is counted. One that runs out of steps may have up to 50 meV left. The size correction (after Kumagai and Oba) uses a static permittivity of 13.2 to 14.6 by axis.", "Only its likeliest places were calculated, so a lower one may have been missed. Only the nearest neighbours are listed, so longer bonds may be left out.", "The remaining notes are on the crystal's structure and ground state.", "The gap in r²SCAN+rVV10 is typically 20 to 30% too narrow, by our tests.", "With spin–orbit coupling a gap in r²SCAN+rVV10 is usually too narrow, so it needn't be nearer the real one than the gap without."], "values": {"host_band_gap_eV": 1.5, "stable_charges": [1, -1], "transition_levels": [{"charges": "+1/-1", "above_valence_band_eV": 0.55, "below_conduction_band_eV": 0.95}]}, "structure": {"cell": {"a": 4.708, "c": 7.821}, "sites": [["Sr", "1a", 0, 0, 0], ["Mg", "2d", "1/3", "2/3", 0.3723], ["Sb", "2d", "1/3", "2/3", 0.7429]], "relaxed_in": "r²SCAN+rVV10", "starting_structure": "a measured one from the Crystallography Open Database"}, "ground_state": {"method": "r²SCAN+rVV10", "program": "our DFT code", "energy_above_hull_meV_per_atom": 0, "magnetic_order": "none"}, "notes_on_the_results": {"notes": ["VASP then ran HSE06 on five of the defect's structures and on the perfect cell, with the atoms held. Those are the states that were stable in r²SCAN or might become so, and the hybrid hasn't tested any other charge. The valence-band top is the perfect cell's highest level, moved by r²SCAN's step from its k-point to the true top, and the gap of 1.5 eV is HSE06's by our DFT code. These values leave out spin–orbit coupling, which narrows the ground state's gap by 0.21 eV.", "As the Fermi level rises through the gap, the defect's charge goes from +1 to −1. (+1/−1) lies 0.55 eV above the valence-band top and 0.95 eV below the conduction-band bottom. It takes more than one electron at once (negative U), and there the charge 0 lies 0.37 eV higher.", "Counting from the valence-band top, the study from r²SCAN+rVV10's energies, in the same gap, has (+1/−1) at 0.48 eV.", "At a charge of +1, it has 1 Sb at 1.79 Å and 1 Mg at 2.17 Å. At a charge of −1, it has 1 Mg at 2.00 Å and 3 Sr at 2.54 Å.", "In r²SCAN+rVV10 the lowest state at a charge of −1 came from the proton's own structure, and lies 0.49 eV below the best from the other starting structures."]}, "run_times": {"this_property": ["Our DFT code, r²SCAN single point, 2 runs (5 atoms): 5 s (75 k-points) and 7 s (288 k-points) on 4 vCPUs (AMD EPYC).", "Our DFT code, r²SCAN single point with band energies, 2 runs (5 atoms, 75 k-points): 6 s (bands at 22 k-points) and 9 s (bands at 68 k-points) on 4 vCPUs (AMD EPYC).", "Our DFT code, HSE06 single point with band energies (5 atoms, 144 k-points, bands at 1 k-point): 16 s on 16 vCPUs (AMD EPYC).", "Our DFT code, r²SCAN single point with band energies (5 atoms, 144 k-points, bands at 4 k-points): 3 s on 4 vCPUs (AMD EPYC).", "Our DFT code, r²SCAN DFPT Γ-point phonons, permittivity and Born charges with their ground state (5 atoms, 144 k-points, 405-point k-mesh for the density and further k-points of its own for the field's response): 48 s on 16 vCPUs (Intel Xeon).", "pydefect, finite-size charge corrections, 21 runs: 2 to 5 s each on 4 vCPUs (AMD EPYC), summing to 58 s.", "Its runs, timed or not, include those on the perfect crystal, and the semilocal search for the defect's structures."]}}